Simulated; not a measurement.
{"formula": "Zr2TiNi3PdAs4", "space_group": "Pm", "property": "Seebeck coefficient against doping and temperature", "of": {"carriers": "electrons"}, "method": {"name": "Boltzmann equation at a constant relaxation time, on r²SCAN's bands with spin–orbit coupling", "program": "The DFT code and BoltzTraP2 26.3.1", "known_error": "In our tests on six undoped semimetals at 300 K, it had the wrong sign in four, and missed the measured coefficients by 9 to 177 μV/K. In later tests with the DFT code on ScAs and WSi₂, whose bands overlap by over 1 eV, it had the right signs, and missed their small coefficients by up to 7 μV/K. Our only test on a doped crystal whose bands overlap by over 0.1 eV in r²SCAN was Cu₃SbSe₄, which is really a semiconductor, and there it missed measured coefficients by up to 340 μV/K."}, "notes": ["BoltzTraP2 interpolated the bands from 654 k-points that symmetry leaves distinct, and misses further points near the edges by about 2 meV.", "Each mass is that of one parabolic band with as many electrons and the same conductivity or Seebeck coefficient. Those are of the electrons alone, and count the undoped crystal's own among them.", "The values without an axis are for grains of all orientations side by side. In so low a symmetry the axes are the conductivity's principal ones, which are found anew at each doping and temperature.", "While one sign of carrier conducts, the coefficient depends on how the relaxation time changes with energy, and not on its length. The second set of values has scattering in proportion to the density of states, which in doped crystals missed measurements by more, nearly always falling short, and sometimes had the wrong sign. Among undoped semimetals it had the measured sign in CoSi, NbP, NbAs, TaAs and ScAs, but on r²SCAN's bands not in Fe₂VAl.", "Doping only moves the Fermi level in the static crystal's bands, which is crude at 10²¹ per cm³. Phonon drag and polarons are left out, and whether the crystal can be so doped or so heated isn't calculated."], "caution": "Some of these results are doubtful; see the notes after them.", "values": {"net_doping_per_cm3": [1e+18, 1e+19, 1e+20, 1e+21], "seebeck_coefficient_microvolt_per_K": {"300 K": [-4, -4, -12, -60], "600 K": [-10, -10, -17, -62], "900 K": [-13, -14, -17, -46]}, "seebeck_coefficient_with_scattering_by_density_of_states_microvolt_per_K": {"300 K": [13, 13, 19, 49], "600 K": [24, 24, 26, 41], "900 K": [26, 26, 27, 35]}, "seebeck_coefficient_by_axis_microvolt_per_K": {"best conducting": {"300 K": [8, 8, 4, -73], "600 K": [25, 24, 19, -24], "900 K": [30, 30, 27, -1]}, "second": {"300 K": [-25, -26, -34, -33], "600 K": [-49, -50, -57, -85], "900 K": [-52, -52, -57, -80]}, "third": {"300 K": [-1, -2, -16, -86], "600 K": [-37, -38, -43, -92], "900 K": [-68, -68, -69, -83]}}, "conductivity_over_relaxation_time_1e18_per_ohm_m_s": {"300 K": [16, 16, 16, 24], "600 K": [20, 20, 21, 25], "900 K": [25, 25, 25, 27]}, "conductivity_over_relaxation_time_by_axis_1e18_per_ohm_m_s": {"best conducting": {"300 K": [25, 25, 25, 28], "600 K": [31, 31, 30, 31], "900 K": [37, 37, 37, 36]}, "second": {"300 K": [15, 15, 16, 28], "600 K": [19, 19, 19, 27], "900 K": [22, 22, 22, 27]}, "third": {"300 K": [8.6, 8.6, 8.6, 15], "600 K": [12, 12, 12, 16], "900 K": [14, 14, 15, 18]}}, "undoped_seebeck_coefficient_microvolt_per_K": {"300 K": -3, "600 K": -10, "900 K": -13}, "undoped_seebeck_coefficient_with_scattering_by_density_of_states_microvolt_per_K": {"300 K": 13, "600 K": 24, "900 K": 26}, "undoped_seebeck_coefficient_by_axis_microvolt_per_K": {"best conducting": {"300 K": 9, "600 K": 25, "900 K": 30}, "second": {"300 K": -25, "600 K": -49, "900 K": -52}, "third": {"300 K": -1, "600 K": -37, "900 K": -68}}, "undoped_conductivity_over_relaxation_time_1e18_per_ohm_m_s": {"300 K": 16, "600 K": 20, "900 K": 25}, "undoped_conductivity_over_relaxation_time_by_axis_1e18_per_ohm_m_s": {"best conducting": {"300 K": 25, "600 K": 31, "900 K": 37}, "second": {"300 K": 15, "600 K": 19, "900 K": 22}, "third": {"300 K": 8.6, "600 K": 12, "900 K": 14}}, "undoped_carriers_of_each_sign_per_cm3": {"300 K": 2.2e+20, "600 K": 4.1e+20, "900 K": 7e+20}, "fermi_level_above_the_conduction_band_bottom_eV": {"300 K": [0.11, 0.12, 0.13, 0.2], "600 K": [0.1, 0.1, 0.11, 0.17], "900 K": [0.08, 0.08, 0.08, 0.14]}, "conductivity_mass_in_electron_masses": {"300 K": [0.76, 0.77, 0.83, 1.4], "600 K": [1.3, 1.3, 1.3, 1.7], "900 K": [1.9, 1.9, 1.9, 2.2]}, "seebeck_mass_in_electron_masses": {"300 K": [1.1, 1.1, 1.3, 2.9], "600 K": [2.0, 2.0, 2.0, 2.6], "900 K": [2.3, 2.3, 2.3, 2.5]}, "highest_power_factor_over_relaxation_time_1e10_W_per_m_K2_s": {"300 K": 8.4, "600 K": 9.3, "900 K": 5.7}, "doping_at_that_power_factor_per_cm3": {"300 K": 1e+21, "600 K": 1e+21, "900 K": 1e+21}, "seebeck_coefficient_at_that_power_factor_microvolt_per_K": {"300 K": -60, "600 K": -62, "900 K": -46}, "overlap_of_these_bands_eV": 0.24}, "structure": {"cell": {"a": 6.405, "b": 3.796, "c": 7.298, "beta": 90.18}, "sites": [["Zr", "1a", 0, 0, 0], ["Zr", "1b", 0.0662, 0.5, 0.3854], ["Ti", "1a", 0.5127, 0, 0.879], ["Ni", "1a", 0.9056, 0, 0.634], ["Ni", "1b", 0.1541, 0.5, 0.7501], ["Ni", "1b", 0.6891, 0.5, 0.1284], ["Pd", "1a", 0.392, 0, 0.2661], ["As", "1a", 0.2934, 0, 0.5959], ["As", "1a", 0.7739, 0, 0.322], ["As", "1b", 0.304, 0.5, 0.0513], ["As", "1b", 0.7734, 0.5, 0.7946]], "relaxed_in": "r²SCAN", "starting_structure": "a calculated one from the Open Quantum Materials Database"}, "ground_state": {"method": "r²SCAN", "program": "dft", "energy_above_hull_meV_per_atom": 28, "magnetic_order": "none"}, "notes_on_the_results": {"notes": ["The undoped crystal's own electrons and holes change the coefficient by 10 μV/K or more up to 10²¹ per cm³ at 300 K, up to 10²¹ at 600 K and up to 10²¹ at 900 K, and the second set's often at heavier doping and lower temperature too. Those values hang on the overlap, and on giving electrons and holes the same relaxation time. r²SCAN can close a real gap. HSE06 gives these bands no gap.", "The bands have an overlap of 0.24 eV, against an overlap of 0.26 eV without spin–orbit coupling. A narrow gap or an overlap can change much with the method, and these results with it.", "Within 0.3 eV of their bottom, the conduction bands have minima at the zone-boundary point k = (0, 0, 0.5) (one valley), at the zone-boundary point k = (0, 0.5, 0.5) (one valley, 0.18 eV higher), at a point near k = (0.5, 0.35, −0.5) (2 valleys, 0.19 eV higher) and at the zone-boundary point k = (0, 0.5, 0.5) (one valley, 0.25 eV higher). Here k is in the reciprocal axes of the conventional cell. Valleys with a barrier of under 15 meV between them count as one.", "If the real crystal has a gap, even HSE06 may leave it too narrow or closed, since the structure was relaxed without one, which can move the bonds that set it.", "The undoped values hang on the overlap, and the coefficient above all on the assumption that electrons and holes have the same relaxation time. At 300, 600 and 900 K the two sets disagree even in its sign, so the bands alone don't settle it.", "The highest power factor is sought among the dopings of 10¹⁷ to 10²¹ per cm³ that give the coefficient the carriers' own sign, and leave the Fermi level within 0.5 eV of the overlap. At 300, 600 and 900 K it is still rising at one of those limits. At 300, 600 and 900 K its coefficient is under 100 μV/K in size, so the carriers' own conduction of heat would leave a poor thermoelectric."]}, "run_times": {"this_property": ["r²SCAN+SOC single point with band energies, 6 runs (11 atoms, 288 k-points): from 55 s (bands at 150 k-points) to 2.2 min (bands at 127 k-points) on 16 vCPUs, summing to 9.1 min.", "BoltzTraP2, band interpolation and Boltzmann transport (11 atoms, 24 bands, 654 irreducible k-points): 45 s on 4 vCPUs (AMD EPYC).", "BoltzTraP2, band interpolation and search for valleys (11 atoms, 24 bands, 654 irreducible k-points): 30 s on 4 vCPUs (AMD EPYC).", "Together these used 2.5 vCPU-hours."]}}